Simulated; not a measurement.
{"formula": "Ba2Pd3PtSn4", "space_group": "P-4m2", "property": "plasma frequency and Fermi velocity", "method": {"name": "r²SCAN", "program": "The DFT code and BoltzTraP2 26.3.1", "known_error": "In our tests on 28 metals, its plasma frequencies missed the measured ones by 13% in the median and were mostly too high, most of all in the magnets Fe and FeSn, at 1.7 and 2.6 times the measured."}, "notes": ["BoltzTraP2 interpolated the bands from 228 irreducible k-points. The sums over the Fermi surface are at 300 K, without spin–orbit coupling. The plasma frequency is Drude's, unscreened. All electrons are taken to have one mean free path λ, which isn't calculated. Correlations that make electrons heavier are left out."], "values": {"plasma_frequency_eV": 4.34, "rms_fermi_velocity_1e5_m_per_s": 5.92, "resistivity_times_mean_free_path_1e-16_ohm_m2": 15.8, "lowest_plasma_frequency_eV": 2.71, "highest_plasma_frequency_eV": 4.96, "resistivity_times_mean_free_path_along_best_axis_1e-16_ohm_m2": 12.0, "resistivity_times_mean_free_path_along_worst_axis_1e-16_ohm_m2": 45.1}, "structure": {"cell": {"a": 4.741, "c": 10.899}, "sites": [["Ba", "2g", 0, 0.5, 0.2467], ["Pd", "1a", 0, 0, 0], ["Pd", "2g", 0, 0.5, 0.6286], ["Pt", "1b", 0.5, 0.5, 0], ["Sn", "1c", 0.5, 0.5, 0.5], ["Sn", "1d", 0, 0, 0.5], ["Sn", "2g", 0, 0.5, 0.8823]], "relaxed_in": "r²SCAN", "starting_structure": "a calculated one from the Alexandria database"}, "ground_state": {"method": "r²SCAN", "program": "dft", "energy_above_hull_meV_per_atom": 20, "magnetic_order": "none"}, "notes_on_the_results": {"notes": ["The plasma frequency is 4.96 eV in the ab plane and 2.71 along c, with a root mean square of 4.34. On their own k-mesh, these sums have 0.50 states per eV and atom at the Fermi level.", "The resistivity times λ is 12.0 × 10⁻¹⁶ Ω m² in the ab plane and 45.1 along c, with a harmonic mean of 15.8."]}, "run_times": {"this_property": ["r²SCAN single point with band energies (10 atoms, 196 k-points, bands at 40 k-points): 34 s on 4 vCPUs (AMD EPYC).", "r²SCAN single point with band energies, 4 runs (10 atoms, 196 k-points): from 17 s (bands at 92 k-points) to 48 s (bands at 320 k-points) on 16 vCPUs (AMD EPYC), summing to 1.9 min.", "BoltzTraP2, band interpolation and Boltzmann transport, 3 runs (10 atoms): from 5 s (7 bands, 40 irreducible k-points) to 7 s (8 bands, 228 irreducible k-points) on 4 vCPUs (AMD EPYC), summing to 18 s.", "Together these used 35 vCPU-minutes."]}}